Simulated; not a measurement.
{"formula": "Y3FeO6", "space_group": "Cmc2_1", "property": "piezoelectric response", "method": {"name": "r²SCAN+U (U = 2.5 eV on Fe), from the Berry phases and stresses of strained cells, the Born charges and the vibrations at Γ, at 0 K, with those charges from Berry phases, and with the electronic permittivity in HSE06, in its magnetic order", "program": "dft", "known_error": "In our tests of r²SCAN on three crystals like wurtzite, d₃₃ was 2 to 20% from the measured one, and a soft crystal's coefficients, or those whose electrons' and atoms' parts largely cancel, can be much further off; none of those tests was on a magnet."}, "notes": ["The coefficients are the independent ones of one domain, in Voigt's notation, with x along a and y in the plane of a and b. e is for a held strain, and d for a free crystal. Both change sign in the inverted crystal.", "The remaining notes are on the crystal's structure and ground state.", "In our tests on oxides, the gap in r²SCAN with a U missed measured ones by 0.5 eV on average, and was about as often too wide as too narrow.", "r²SCAN+U can choose the wrong magnetic order, or give one to a crystal that really has none."], "caution": "Some of these results are doubtful; see the notes after them.", "structure": {"cell": {"a": 8.841, "b": 11.089, "c": 5.436}, "sites": [["Y", "4a", 0, 0.1024, 0], ["Y", "8b", 0.1932, 0.3946, 0.0464], ["Fe", "4a", 0, 0.3077, 0.5762], ["O", "4a", 0, 0.2839, 0.233], ["O", "4a", 0, 0.4611, 0.733], ["O", "8b", 0.1582, 0.236, 0.758], ["O", "8b", 0.1607, 0.0166, 0.2734]], "relaxed_in": "r²SCAN+U (U = 2.5 eV on Fe)", "starting_structure": "a calculated one from the Alexandria database"}, "values": {"largest_longitudinal_e_C_per_m2": 0.25, "largest_longitudinal_d_pC_per_N": 2.0, "largest_shear_d_pC_per_N": 4.7, "size_of_hydrostatic_d_pC_per_N": 0.1, "largest_longitudinal_g_mV_m_per_N": 16.0, "largest_thickness_coupling_k2_percent": 0.2, "largest_shear_thickness_coupling_k2_percent": 0.9, "largest_clamped_film_e31f_C_per_m2": 0.28, "largest_harvesting_figure_GPa": 0.63, "e_C_per_m2": {"e15": 0.24, "e24": 0.19, "e31": -0.04, "e32": -0.15, "e33": 0.23}, "d_pC_per_N": {"d15": 4.7, "d24": 3.4, "d31": -0.2, "d32": -0.9, "d33": 1.0}, "elastic_constants_GPa": {"C11": 262, "C12": 80.8, "C13": 90.6, "C22": 246, "C23": 89.1, "C33": 316, "C44": 55.5, "C55": 51.4, "C66": 49.4}}, "ground_state": {"method": "r²SCAN+U", "program": "dft", "energy_above_hull_meV_per_atom": 16, "magnetic_order": "ferromagnetic"}, "notes_on_the_results": {"notes": ["Those differ slightly, which adds to the error of any difference between the runs, and can by itself fail a check.", "Perturbation theory here doesn't take r²SCAN with spin, so the electronic permittivity, on which k² and g rest in part, is HSE06's. The field's k-mesh was a little too coarse. So HSE06's response is corrected by half of the change that PBEsol+U shows from that mesh to a converged one, since HSE06's electronic permittivity changed by about that share in our tests. Uncorrected, the mean electronic permittivity is 3.86. In our tests HSE06's electronic permittivity was 5% below the measured one in MnO, and 7 to 25% below PBEsol+U's in four oxides.", "The longitudinal e is largest in size along (x, y, z) = (0.56, 0.00, 0.83), at +0.25 C/m². Of that, +0.03 comes from the electrons with the atoms held, and +0.22 from the atoms' shifts.", "A plate's most nearly longitudinal thickness vibration has a coupling k² of up to 0.2%, with the plate's normal along (x, y, z) = (0.67, 0.00, 0.75). Along it, the static permittivity with the cell held is 13.9, and the stiffness against stretching is 245 GPa. A shear thickness vibration's k² is up to 0.9%, with the normal along a. Its motion is along (x, y, z) = (0.00, 0.00, 1.00), with an e of 0.24 C/m² in size and a stiffness at zero field of 51.4 GPa. The static permittivity along that normal is 13.8.", "In a film that its substrate holds in the plane, the transverse coefficient e₃₁,f, which is the charge on its faces for a stretch in the plane, is up to 0.28 C/m² in size, with the film's normal along (x, y, z) = (0.88, 0.00, 0.48). With that normal, e₃₁,f is −0.28 C/m² for a stretch along (x, y, z) = (−0.48, 0.00, 0.88), against −0.15 for one across that. Of the −0.28, +0.40 comes from the electrons with the atoms held, and −0.68 from the atoms' shifts. The harvesting figure e₃₁,f²/ε is up to 0.63 GPa, with the normal along (x, y, z) = (0.88, 0.00, 0.48), where the film's relative permittivity is 13.9.", "In size, the largest longitudinal d is 2.0 pC/N, along (x, y, z) = (0.75, 0.00, 0.66). The largest voltage coefficient g of a plate with electrodes on its faces, which is d over the free crystal's permittivity, both along its normal, is 16.0 mV m/N, along (x, y, z) = (0.75, 0.00, 0.66). The largest shear coefficient of any cut is 4.7 pC/N in size, with the field along a, and the shear in a plane that contains the field. The hydrostatic coefficient, which is the polarisation that an equal pressure on all sides gives, is 0.1 pC/N in size. For a field along the polar axis, in whichever sense gives the larger result, the least of the three principal strain coefficients is −0.9 pC/N.", "For comparison, the crystal was relaxed again and calculated wholly in PBEsol, with a U of 3.5 eV on Fe. Its volume there is 1.9% smaller. Its gap on the k-mesh is then 2.51 eV. That gives a largest longitudinal e of 0.24 C/m² and d of 1.9 pC/N. That relaxation, and any run in PBEsol with phonons or Berry phases, count in this record's times, but not in its values."]}, "run_times": {"this_property": ["r²SCAN+U finite-difference Γ-point phonons with their ground state (20 atoms, 48 k-points, spin-polarised): 5.5 min on 16 vCPUs (AMD EPYC).", "r²SCAN+U single point with Berry-phase polarisation, 2 runs (20 atoms, 80 k-points, spin-polarised): 35 to 55 s each on 4 vCPUs (AMD EPYC).", "r²SCAN+U single point with Berry-phase polarisation, 40 runs (20 atoms, 80 k-points, spin-polarised): 12 to 30 s each on 16 vCPUs, summing to 14 min.", "HSE06 single point (20 atoms, 8 k-points, spin-polarised): 25 s on 16 vCPUs (AMD EPYC).", "HSE06 DFPT permittivity and Born charges with their ground state (20 atoms, 8 k-points, spin-polarised): 14 min on 16 vCPUs (AMD EPYC).", "PBEsol+U single point (20 atoms, 48 k-points, spin-polarised): 24 s on 4 vCPUs (AMD EPYC).", "PBEsol+U single point, 2 runs (20 atoms, 180 k-points, spin-polarised): 16 to 19 s each on 16 vCPUs (AMD EPYC).", "PBEsol+U single point with band energies, 6 runs (20 atoms, 180 k-points, spin-polarised): from 15 s (bands at 15 k-points) to 32 s (bands at 68 k-points) on 16 vCPUs (AMD EPYC), summing to 2.5 min.", "PBEsol+U DFPT permittivity and Born charges with their ground state (20 atoms, 8 k-points, spin-polarised): 2.2 min on 4 vCPUs (AMD EPYC).", "PBEsol+U DFPT permittivity and Born charges with their ground state (20 atoms, 54 k-points, further k-points of its own for the field's response, spin-polarised): 36 s on 16 vCPUs (AMD EPYC).", "PBEsol+U relaxation (20 atoms, 48 k-points, spin-polarised, 6 steps): 17 s on 16 vCPUs (AMD EPYC).", "PBEsol+U DFPT Γ-point phonons, permittivity and Born charges with their ground state (20 atoms, 54 k-points, further k-points of its own for the field's response, spin-polarised): 96 s on 16 vCPUs (AMD EPYC).", "PBEsol+U single point with Berry-phase polarisation, 7 runs (20 atoms, 80 k-points, spin-polarised): 34 to 49 s each on 4 vCPUs (AMD EPYC), summing to 4.8 min.", "Together these used 11 vCPU-hours."]}}